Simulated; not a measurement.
{"formula": "Ba5(BO3)3F", "space_group": "Pnma", "property": "the band gap as a Kohn–Sham gap plus an explicit derivative discontinuity", "method": {"name": "the GLLB-SC potential, starting from the crystal as relaxed in r²SCAN", "program": "GPAW 26.7.0", "run_in": "GLLB-SC", "in_general": "Kuisma and colleagues' potential (2010) models exact exchange, and jumps when an electron is added. It runs self-consistently on the ground state's structure, in any antiferromagnetic order, without spin–orbit coupling. Against measured gaps (Tran and Blaha's list, 2017), at measured cells, ours err by 0.35 eV without bias for 29 common s–p semiconductors. They average 0.8 eV too high for 19 wide-gap insulators, and 0.9 too low for four copper(I) compounds. GPAW gives the levels and the discontinuity, and our own scripts find the band edges. Any check in JDFTx uses pseudopotentials from an atomic solver of our own, since it can't read GPAW's files."}, "structure": {"cell": {"a": 7.634, "b": 14.835, "c": 10.304}, "sites": [["Ba", "4c", 0.2125, 0.25, 0.021], ["Ba", "8d", 0.0258, 0.6103, 0.2525], ["Ba", "8d", 0.2463, 0.1194, 0.3739], ["B", "4c", 0.2212, 0.25, 0.6145], ["B", "8d", 0.1986, 0.0403, 0.0602], ["O", "4c", 0.067, 0.25, 0.5452], ["O", "4c", 0.2194, 0.25, 0.7493], ["O", "4c", 0.3801, 0.25, 0.5507], ["O", "8d", 0.0919, 0.0892, 0.1429], ["O", "8d", 0.2211, 0.0374, 0.6048], ["O", "8d", 0.2252, 0.0681, 0.9332], ["F", "4c", 0.3958, 0.25, 0.2356]], "relaxed_in": "r²SCAN", "starting_structure": "a measured one from the Crystallography Open Database"}, "values": {"band_gap_in_GLLB-SC_in_eV": 7.9, "excess_of_the_least_direct_gap_over_the_band_gap_in_GLLB-SC_in_eV": 0}, "notes_on_the_results": {"notes": ["Band gap in GLLB-SC, by GPAW, on the structure that r²SCAN gave: 7.90 eV, direct, at Γ.", "The Kohn–Sham levels lie 5.74 eV apart, and the derivative discontinuity raises the empty ones by 2.16 eV.", "Band gap in r²SCAN itself, by our DFT code in the ground state: 4.63 eV, direct, at Γ."]}, "run_times": {"this_calculation": ["GPAW, GLLB-SC ground state and band-edge search (72 atoms, 12 k-points): 8.9 h on 32 vCPUs (AMD EPYC)."]}}